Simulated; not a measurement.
{"material": "amorphous Zn₀.₆Ti₀.₄O₁.₄ on 4H-SiC", "family": "amorphous insulators on GaN and silicon carbide", "design": {"channel": "4H-SiC", "host": "Zn", "guest": "Ti", "share": 0.4, "nitrogen": 0}, "what": "one periodic stack of amorphous Zn₀.₆Ti₀.₄O₁.₄ and 4H-SiC(0001), with two interfaces", "formula": "Ti18Zn27C120H24O75Si120", "method": "Quenched from the melt with the learned potential PET-MAD, and partly relaxed in r²SCAN with the channel's inner planes held. The barriers use this stack's line-up, HSE06 edges for the channel, and dielectric-dependent PBE0 edges for the vibrating glass. The channel is two mirrored halves, whose backs are capped with hydrogen and face each other across a gap.", "check_against_measurements": {"summary": "Barriers for holes were compared with 18 photoemission values from three groups, mostly of simple oxides on GaN. A change of insulator within one group's values was 0.63 eV off, against 1.03 eV for predicting no change, but among the metal oxides alone it was hardly better than predicting no change. Barriers for electrons failed the same check (1.6 eV off, no better than no change), and oxynitrides, the interface's own dipole and the other properties are unchecked.", "properties": {"barrier for holes": {"bar": "missed, with an error in a change of 0.63 eV, where 0.5 was allowed and predicting no change gives 1.03", "least_change_taken_as_resolved": "0.65 eV"}}, "failed": {"barrier for electrons": "an error in a change of 1.63 eV, against a bar of 0.50 and 1.60 for predicting no change"}}, "known_limit": "Against 12 measured cases on GaN and SiC, ten of this method's conduction edges were within about 0.8 eV, as often high as low. MgO's was about 3 eV too low, and that of an oxide of Al and Ti 1.5 eV too high. So a change in the barrier for electrons between insulators was no better than predicting none.", "caveats": ["By our own rule, a cell is partly crystallised if its cations' strongest Bragg peak is over half a perfect crystal's. Glassy ones have 0.15 to 0.4 of it, and some lie between.", "The hybrid's gaps of these glasses can miss those of real films by about 2 eV either way. Silica's is 9.9 eV against a measured 8.9 (Afanas'ev and Stesmans, 2000), and MgO's barriers on GaN are 2.3 eV for holes and 0.1 for electrons, against a measured 1.2 and 2.8 (Supardan and colleagues, 2019)."], "quench_ps": 14.1, "partly_crystallised": false, "strongest_bragg_peak_of_the_cations": 0.278, "barriers_ev": {"electrons": 0.115, "holes": 1.55}, "r2scan_gap_at_one_k_point_ev": 1.615, "largest_force_left_ev_angstrom": 0.278, "structure_from_learned_potential": {"lattice_angstrom": [[9.228, 5.328, 0.0], [-9.228, 5.328, 0.0], [0.0, 0.0, 45.255]], "sites_fractional": [["Si", 0.0038, 0.5059, 0.6053], ["Si", 0.1684, 0.8396, 0.6056], ["Si", 0.0048, 0.0049, 0.6056], ["Si", 0.1704, 0.3407, 0.6056], ["Si", 0.3358, 0.6713, 0.6054], ["Si", 0.3353, 0.1739, 0.6049], ["Si", 0.5009, 0.504, 0.605], ["Si", 0.6706, 0.8385, 0.6054], ["Si", 0.5035, 0.0052, 0.6066], ["Si", 0.6672, 0.3344, 0.607], ["Si", 0.8359, 0.6726, 0.606], ["Si", 0.8352, 0.1717, 0.6067], ["C", 0.1696, 0.6726, 0.5919], ["C", 0.3362, 0.0058, 0.5924], ["C", 0.1689, 0.173, 0.5916], ["C", 0.3356, 0.5054, 0.591], ["C", 0.5023, 0.8377, 0.5922], ["C", 0.5027, 0.3378, 0.5919], ["C", 0.668, 0.6699, 0.5919], ["C", 0.8372, 0.0051, 0.5922], ["C", 0.6683, 0.1696, 0.5918], ["C", 0.8348, 0.503, 0.5928], ["C", 0.0024, 0.8375, 0.5911], ["C", 0.0025, 0.3382, 0.5922], ["Si", 0.167, 0.6676, 0.55], ["Si", 0.3339, 0.0011, 0.5502], ["Si", 0.1668, 0.1677, 0.5499], ["Si", 0.3336, 0.5009, 0.5497], ["Si", 0.5004, 0.8341, 0.5502], ["Si", 0.5006, 0.3339, 0.55], ["Si", 0.6669, 0.6672, 0.5501], ["Si", 0.8339, 0.0009, 0.5503], ["Si", 0.6668, 0.167, 0.5503], ["Si", 0.8334, 0.5002, 0.5505], ["Si", 0.0003, 0.8339, 0.5499], ["Si", 0.0002, 0.3339, 0.5502], ["C", 0.1667, 0.5, 0.5361], ["C", 0.3333, 0.8333, 0.5361], ["C", 0.1667, 1.0, 0.5361], ["C", 0.3333, 0.3333, 0.5361], ["C", 0.5, 0.6667, 0.5361], ["C", 0.5, 0.1667, 0.5361], ["C", 0.6667, 0.5, 0.5361], ["C", 0.8333, 0.8333, 0.5361], ["C", 0.6667, 1.0, 0.5361], ["C", 0.8333, 0.3333, 0.5361], ["C", 0.0, 0.6667, 0.5361], ["C", 0.0, 0.1667, 0.5361], ["Si", 0.1667, 0.5, 0.4943], ["Si", 0.3333, 0.8333, 0.4943], ["Si", 0.1667, 1.0, 0.4943], ["Si", 0.3333, 0.3333, 0.4943], ["Si", 0.5, 0.6667, 0.4943], ["Si", 0.5, 0.1667, 0.4943], ["Si", 0.6667, 0.5, 0.4943], ["Si", 0.8333, 0.8333, 0.4943], ["Si", 0.6667, 1.0, 0.4943], ["Si", 0.8333, 0.3333, 0.4943], ["Si", 0.0, 0.6667, 0.4943], ["Si", 0.0, 0.1667, 0.4943], ["C", 0.1667, 0.6667, 0.4803], ["C", 0.3333, 0.0, 0.4803], ["C", 0.1667, 0.1667, 0.4803], ["C", 0.3333, 0.5, 0.4803], ["C", 0.5, 0.8333, 0.4803], ["C", 0.5, 0.3333, 0.4803], ["C", 0.6667, 0.6667, 0.4803], ["C", 0.8333, 0.0, 0.4803], ["C", 0.6667, 0.1667, 0.4803], ["C", 0.8333, 0.5, 0.4803], ["C", 0.0, 0.8333, 0.4803], ["C", 0.0, 0.3333, 0.4803], ["Si", 0.1667, 0.6667, 0.4386], ["Si", 0.3333, 0.0, 0.4386], ["Si", 0.1667, 0.1667, 0.4386], ["Si", 0.3333, 0.5, 0.4386], ["Si", 0.5, 0.8333, 0.4386], ["Si", 0.5, 0.3333, 0.4386], ["Si", 0.6667, 0.6667, 0.4386], ["Si", 0.8333, 0.0, 0.4386], ["Si", 0.6667, 0.1667, 0.4386], ["Si", 0.8333, 0.5, 0.4386], ["Si", 0.0, 0.8333, 0.4386], ["Si", 0.0, 0.3333, 0.4386], ["C", 1.0, 0.5, 0.4248], ["C", 0.1667, 0.8333, 0.4248], ["C", 0.0, 0.0, 0.4248], ["C", 0.1667, 0.3333, 0.4248], ["C", 0.3333, 0.6667, 0.4248], ["C", 0.3333, 0.1667, 0.4248], ["C", 0.5, 0.5, 0.4248], ["C", 0.6667, 0.8333, 0.4248], ["C", 0.5, 1.0, 0.4248], ["C", 0.6667, 0.3333, 0.4248], ["C", 0.8333, 0.6667, 0.4248], ["C", 0.8333, 0.1667, 0.4248], ["Si", 1.0, 0.5, 0.383], ["Si", 0.1667, 0.8333, 0.383], ["Si", 0.0, 0.0, 0.383], ["Si", 0.1667, 0.3333, 0.383], ["Si", 0.3333, 0.6667, 0.383], ["Si", 0.3333, 0.1667, 0.383], ["Si", 0.5, 0.5, 0.383], ["Si", 0.6667, 0.8333, 0.383], ["Si", 0.5, 1.0, 0.383], ["Si", 0.6667, 0.3333, 0.383], ["Si", 0.8333, 0.6667, 0.383], ["Si", 0.8333, 0.1667, 0.383], ["C", 0.1667, 0.6667, 0.3691], ["C", 0.3333, 0.0, 0.3691], ["C", 0.1667, 0.1667, 0.3691], ["C", 0.3333, 0.5, 0.3691], ["C", 0.5, 0.8333, 0.3691], ["C", 0.5, 0.3333, 0.3691], ["C", 0.6667, 0.6667, 0.3691], ["C", 0.8333, 0.0, 0.3691], ["C", 0.6667, 0.1667, 0.3691], ["C", 0.8333, 0.5, 0.3691], ["C", 0.0, 0.8333, 0.3691], ["C", 0.0, 0.3333, 0.3691], ["H", 0.1667, 0.6667, 0.3454], ["H", 0.3333, 0.0, 0.3454], ["H", 0.1667, 0.1667, 0.3454], ["H", 0.3333, 0.5, 0.3454], ["H", 0.5, 0.8333, 0.3454], ["H", 0.5, 0.3333, 0.3454], ["H", 0.6667, 0.6667, 0.3454], ["H", 0.8333, 0.0, 0.3454], ["H", 0.6667, 0.1667, 0.3454], ["H", 0.8333, 0.5, 0.3454], ["H", 0.0, 0.8333, 0.3454], ["H", 0.0, 0.3333, 0.3454], ["Si", 0.0013, 0.5033, 0.9982], ["Si", 0.1656, 0.8377, 0.9998], ["Si", 0.9952, 0.0032, 0.9987], ["Si", 0.1648, 0.334, 0.9999], ["Si", 0.3289, 0.6659, 0.9996], ["Si", 0.3313, 0.1631, 0.9992], ["Si", 0.4984, 0.5022, 0.9993], ["Si", 0.6628, 0.8328, 0.9989], ["Si", 0.4979, 0.0008, 0.9999], ["Si", 0.6666, 0.3329, 0.0003], ["Si", 0.8342, 0.6658, 0.0004], ["Si", 0.8335, 0.1676, 0.0009], ["C", 0.1639, 0.669, 0.0139], ["C", 0.333, 0.0008, 0.0147], ["C", 0.1653, 0.1659, 0.0135], ["C", 0.3328, 0.5011, 0.0142], ["C", 0.4974, 0.833, 0.0135], ["C", 0.4981, 0.3338, 0.0131], ["C", 0.6661, 0.6671, 0.0135], ["C", 0.8293, 0.999, 0.0144], ["C", 0.6652, 0.1663, 0.0145], ["C", 0.834, 0.4999, 0.014], ["C", 0.998, 0.8363, 0.0136], ["C", 0.9997, 0.3366, 0.014], ["Si", 0.1665, 0.6669, 0.0552], ["Si", 0.3332, 0.0002, 0.0556], ["Si", 0.1663, 0.1662, 0.0551], ["Si", 0.3333, 0.5005, 0.0554], ["Si", 0.4994, 0.833, 0.0552], ["Si", 0.4993, 0.3334, 0.055], ["Si", 0.6665, 0.6668, 0.0552], ["Si", 0.8326, 0.9995, 0.0554], ["Si", 0.6663, 0.1664, 0.0556], ["Si", 0.834, 0.5, 0.0554], ["Si", 0.9998, 0.8342, 0.0552], ["Si", 0.0001, 0.3343, 0.0553], ["C", 0.1667, 0.5, 0.0694], ["C", 0.3333, 0.8333, 0.0694], ["C", 0.1667, 1.0, 0.0694], ["C", 0.3333, 0.3333, 0.0694], ["C", 0.5, 0.6667, 0.0694], ["C", 0.5, 0.1667, 0.0694], ["C", 0.6667, 0.5, 0.0694], ["C", 0.8333, 0.8333, 0.0694], ["C", 0.6667, 1.0, 0.0694], ["C", 0.8333, 0.3333, 0.0694], ["C", 0.0, 0.6667, 0.0694], ["C", 0.0, 0.1667, 0.0694], ["Si", 0.1667, 0.5, 0.1113], ["Si", 0.3333, 0.8333, 0.1113], ["Si", 0.1667, 1.0, 0.1113], ["Si", 0.3333, 0.3333, 0.1113], ["Si", 0.5, 0.6667, 0.1113], ["Si", 0.5, 0.1667, 0.1113], ["Si", 0.6667, 0.5, 0.1113], ["Si", 0.8333, 0.8333, 0.1113], ["Si", 0.6667, 1.0, 0.1113], ["Si", 0.8333, 0.3333, 0.1113], ["Si", 0.0, 0.6667, 0.1113], ["Si", 0.0, 0.1667, 0.1113], ["C", 0.1667, 0.6667, 0.1252], ["C", 0.3333, 0.0, 0.1252], ["C", 0.1667, 0.1667, 0.1252], ["C", 0.3333, 0.5, 0.1252], ["C", 0.5, 0.8333, 0.1252], ["C", 0.5, 0.3333, 0.1252], ["C", 0.6667, 0.6667, 0.1252], ["C", 0.8333, 0.0, 0.1252], ["C", 0.6667, 0.1667, 0.1252], ["C", 0.8333, 0.5, 0.1252], ["C", 0.0, 0.8333, 0.1252], ["C", 0.0, 0.3333, 0.1252], ["Si", 0.1667, 0.6667, 0.1669], ["Si", 0.3333, 0.0, 0.1669], ["Si", 0.1667, 0.1667, 0.1669], ["Si", 0.3333, 0.5, 0.1669], ["Si", 0.5, 0.8333, 0.1669], ["Si", 0.5, 0.3333, 0.1669], ["Si", 0.6667, 0.6667, 0.1669], ["Si", 0.8333, 0.0, 0.1669], ["Si", 0.6667, 0.1667, 0.1669], ["Si", 0.8333, 0.5, 0.1669], ["Si", 0.0, 0.8333, 0.1669], ["Si", 0.0, 0.3333, 0.1669], ["C", 1.0, 0.5, 0.1807], ["C", 0.1667, 0.8333, 0.1807], ["C", 0.0, 0.0, 0.1807], ["C", 0.1667, 0.3333, 0.1807], ["C", 0.3333, 0.6667, 0.1807], ["C", 0.3333, 0.1667, 0.1807], ["C", 0.5, 0.5, 0.1807], ["C", 0.6667, 0.8333, 0.1807], ["C", 0.5, 1.0, 0.1807], ["C", 0.6667, 0.3333, 0.1807], ["C", 0.8333, 0.6667, 0.1807], ["C", 0.8333, 0.1667, 0.1807], ["Si", 1.0, 0.5, 0.2225], ["Si", 0.1667, 0.8333, 0.2225], ["Si", 0.0, 0.0, 0.2225], ["Si", 0.1667, 0.3333, 0.2225], ["Si", 0.3333, 0.6667, 0.2225], ["Si", 0.3333, 0.1667, 0.2225], ["Si", 0.5, 0.5, 0.2225], ["Si", 0.6667, 0.8333, 0.2225], ["Si", 0.5, 1.0, 0.2225], ["Si", 0.6667, 0.3333, 0.2225], ["Si", 0.8333, 0.6667, 0.2225], ["Si", 0.8333, 0.1667, 0.2225], ["C", 0.1667, 0.6667, 0.2365], ["C", 0.3333, 0.0, 0.2365], ["C", 0.1667, 0.1667, 0.2365], ["C", 0.3333, 0.5, 0.2365], ["C", 0.5, 0.8333, 0.2365], ["C", 0.5, 0.3333, 0.2365], ["C", 0.6667, 0.6667, 0.2365], ["C", 0.8333, 0.0, 0.2365], ["C", 0.6667, 0.1667, 0.2365], ["C", 0.8333, 0.5, 0.2365], ["C", 0.0, 0.8333, 0.2365], ["C", 0.0, 0.3333, 0.2365], ["H", 0.1667, 0.6667, 0.2601], ["H", 0.3333, 0.0, 0.2601], ["H", 0.1667, 0.1667, 0.2601], ["H", 0.3333, 0.5, 0.2601], ["H", 0.5, 0.8333, 0.2601], ["H", 0.5, 0.3333, 0.2601], ["H", 0.6667, 0.6667, 0.2601], ["H", 0.8333, 0.0, 0.2601], ["H", 0.6667, 0.1667, 0.2601], ["H", 0.8333, 0.5, 0.2601], ["H", 0.0, 0.8333, 0.2601], ["H", 0.0, 0.3333, 0.2601], ["O", 0.8417, 0.6849, 0.6416], ["Zn", 0.5217, 0.6812, 0.6666], ["O", 0.7061, 0.0535, 0.9182], ["O", 0.0216, 0.111, 0.8019], ["O", 0.8359, 0.1686, 0.9654], ["O", 0.0681, 0.4794, 0.8712], ["Ti", 0.1697, 0.5135, 0.6684], ["O", 0.694, 0.6419, 0.9135], ["O", 0.8571, 0.9318, 0.9097], ["O", 0.9753, 0.0059, 0.9631], ["Ti", 0.1455, 0.3826, 0.8959], ["O", 0.4454, 0.3779, 0.9085], ["Zn", 0.5063, 0.9291, 0.7809], ["O", 0.177, 0.4238, 0.7993], ["O", 0.1873, 0.5585, 0.7476], ["Ti", 0.9338, 0.9309, 0.7784], ["Ti", 0.6782, 0.5157, 0.7051], ["O", 0.5055, 0.0048, 0.643], ["Ti", 0.2975, 0.9637, 0.9333], ["Zn", 0.3658, 0.8541, 0.6719], ["Zn", 0.2081, 0.2486, 0.7862], ["O", 0.9928, 0.212, 0.7372], ["O", 0.5338, 0.7393, 0.9035], ["O", 0.3312, 0.6676, 0.6421], ["O", 0.3235, 0.8799, 0.7569], ["O", 0.0181, 0.5153, 0.6423], ["O", 0.1818, 0.1804, 0.6885], ["O", 0.8362, 0.2903, 0.7704], ["O", 0.9214, 0.7779, 0.7949], ["Zn", 0.2945, 0.0373, 0.7664], ["O", 0.9518, 0.2866, 0.9112], ["O", 0.1704, 0.8529, 0.9644], ["O", 0.3294, 0.1848, 0.6418], ["O", 0.5736, 0.1167, 0.804], ["Zn", 0.6852, 0.022, 0.6686], ["O", 0.3774, 0.2117, 0.7901], ["Zn", 0.8731, 0.3773, 0.8836], ["Ti", 0.6262, 0.7603, 0.8211], ["Ti", 0.3503, 0.3467, 0.6679], ["O", 0.4961, 0.3571, 0.6913], ["O", 0.3305, 0.1497, 0.9632], ["O", 0.5327, 0.842, 0.6921], ["Ti", 0.008, 0.1816, 0.6998], ["O", 0.4956, 0.0052, 0.9641], ["Zn", 0.6488, 0.1787, 0.9387], ["O", 0.3472, 0.1679, 0.8635], ["O", 0.6764, 0.6837, 0.6957], ["O", 0.3377, 0.398, 0.7587], ["Zn", 0.8267, 0.4989, 0.9421], ["Zn", 0.7537, 0.1777, 0.7343], ["O", 0.6907, 0.1869, 0.6954], ["Ti", 0.8823, 0.0583, 0.8328], ["Zn", 0.6748, 0.513, 0.8333], ["Zn", 0.3395, 0.5201, 0.7288], ["O", 0.0236, 0.3604, 0.6876], ["O", 0.2916, 0.5163, 0.9192], ["Ti", 0.8909, 0.1111, 0.9303], ["Ti", 0.7076, 0.7993, 0.8862], ["O", 0.1198, 0.1948, 0.9125], ["O", 0.7689, 0.9188, 0.8015], ["Ti", 0.19, 0.7165, 0.7348], ["Zn", 0.8294, 0.3433, 0.6681], ["O", 0.0156, 0.6894, 0.7433], ["Ti", 0.5044, 0.5617, 0.9239], ["Zn", 0.8512, 0.6002, 0.7726], ["Zn", 0.0456, 0.3712, 0.7654], ["Zn", 0.2687, 0.265, 0.9428], ["Zn", 0.525, 0.1811, 0.6732], ["O", 0.1104, 0.0104, 0.756], ["O", 0.8457, 0.0098, 0.6929], ["O", 0.4922, 0.5087, 0.9632], ["Zn", 0.1015, 0.401, 0.8365], ["O", 0.0113, 0.5206, 0.962], ["O", 0.1875, 0.3615, 0.6418], ["O", 0.8705, 0.2315, 0.8333], ["O", 0.1638, 0.3346, 0.9649], ["Zn", 0.5179, 0.4162, 0.7717], ["O", 0.654, 0.8241, 0.963], ["Ti", 0.5277, 0.2808, 0.8899], ["O", 0.6821, 0.4969, 0.7454], ["O", 0.3334, 0.0178, 0.6872], ["Zn", 0.2299, 0.6247, 0.9477], ["O", 0.8182, 0.8507, 0.7444], ["O", 0.6802, 0.6726, 0.8539], ["O", 0.6439, 0.9816, 0.7482], ["O", 0.1936, 0.6781, 0.692], ["O", 0.834, 0.1787, 0.6424], ["O", 0.4983, 0.6923, 0.7466], ["O", 0.7067, 0.9173, 0.8535], ["O", 0.6621, 0.3262, 0.6428], ["Zn", 0.5338, 0.8776, 0.9335], ["O", 0.4862, 0.4976, 0.6415], ["Ti", 0.1647, 0.1133, 0.8798], ["Zn", 0.9881, 0.6717, 0.6665], ["O", 0.6761, 0.3346, 0.9647], ["O", 0.5647, 0.5726, 0.8033], ["O", 0.1942, 0.315, 0.8634], ["O", 0.0199, 0.0046, 0.6414], ["O", 0.7775, 0.4576, 0.805], ["Zn", 0.8312, 0.8145, 0.9446], ["Ti", 0.179, 0.0087, 0.6689], ["Ti", 0.6421, 0.8353, 0.7268], ["O", 0.4738, 0.1233, 0.9122], ["O", 0.7311, 0.3822, 0.9064], ["O", 0.1707, 0.8477, 0.642], ["O", 0.8385, 0.6606, 0.9645], ["O", 0.4664, 0.7658, 0.8083], ["O", 0.0239, 0.8577, 0.6881], ["Ti", 0.7551, 0.2738, 0.8063], ["O", 0.3239, 0.8123, 0.925], ["O", 0.8347, 0.5163, 0.691], ["Zn", 0.3743, 0.576, 0.7865], ["O", 0.0001, 0.0266, 0.8571], ["Zn", 0.9901, 0.8512, 0.7285], ["Zn", 0.4488, 0.1826, 0.8269], ["Zn", 0.8413, 0.8474, 0.6657], ["O", 0.3263, 0.4964, 0.6874], ["O", 0.6749, 0.8407, 0.6416], ["O", 0.1823, 0.9848, 0.9059], ["O", 0.62, 0.3242, 0.8516]]}, "structure_after_r2scan": {"lattice_angstrom": [[9.228, 5.328, 0.0], [-9.228, 5.328, 0.0], [0.0, 0.0, 45.255]], "sites_fractional": [["Si", 0.0027, 0.501, 0.605], ["Si", 0.1673, 0.8351, 0.6049], ["Si", 0.0037, 0.0004, 0.6054], ["Si", 0.169, 0.3362, 0.6049], ["Si", 0.3345, 0.6666, 0.6053], ["Si", 0.3342, 0.169, 0.6043], ["Si", 0.4996, 0.4992, 0.6046], ["Si", 0.6698, 0.8342, 0.6051], ["Si", 0.5023, 0.0002, 0.6062], ["Si", 0.6662, 0.3303, 0.6066], ["Si", 0.8352, 0.6681, 0.6057], ["Si", 0.8338, 0.1671, 0.6064], ["C", 0.1685, 0.6683, 0.5918], ["C", 0.3354, 0.0017, 0.5921], ["C", 0.1679, 0.1689, 0.5914], ["C", 0.3347, 0.5015, 0.5909], ["C", 0.5013, 0.8333, 0.5922], ["C", 0.5018, 0.3339, 0.5917], ["C", 0.6672, 0.666, 0.5919], ["C", 0.8362, 0.0013, 0.5921], ["C", 0.6672, 0.1657, 0.5917], ["C", 0.8341, 0.4993, 0.5927], ["C", 0.0013, 0.8336, 0.5909], ["C", 0.0012, 0.3339, 0.592], ["Si", 0.1668, 0.6669, 0.5499], ["Si", 0.3339, 0.0004, 0.5501], ["Si", 0.1666, 0.167, 0.5498], ["Si", 0.3335, 0.5004, 0.5496], ["Si", 0.5002, 0.8333, 0.5502], ["Si", 0.5005, 0.3333, 0.5499], ["Si", 0.6667, 0.6665, 0.55], ["Si", 0.8338, 0.0003, 0.5502], ["Si", 0.6666, 0.1663, 0.5502], ["Si", 0.8333, 0.4996, 0.5504], ["Si", 0.0001, 0.8332, 0.5498], ["Si", 0.9999, 0.3332, 0.5501], ["C", 0.1667, 0.5, 0.5361], ["C", 0.3333, 0.8333, 0.5361], ["C", 0.1667, 1.0, 0.5361], ["C", 0.3333, 0.3333, 0.5361], ["C", 0.5, 0.6667, 0.5361], ["C", 0.5, 0.1667, 0.5361], ["C", 0.6667, 0.5, 0.5361], ["C", 0.8333, 0.8333, 0.5361], ["C", 0.6667, 1.0, 0.5361], ["C", 0.8333, 0.3333, 0.5361], ["C", 0.0, 0.6667, 0.5361], ["C", 0.0, 0.1667, 0.5361], ["Si", 0.1667, 0.5, 0.4943], ["Si", 0.3333, 0.8333, 0.4943], ["Si", 0.1667, 1.0, 0.4943], ["Si", 0.3333, 0.3333, 0.4943], ["Si", 0.5, 0.6667, 0.4943], ["Si", 0.5, 0.1667, 0.4943], ["Si", 0.6667, 0.5, 0.4943], ["Si", 0.8333, 0.8333, 0.4943], ["Si", 0.6667, 1.0, 0.4943], ["Si", 0.8333, 0.3333, 0.4943], ["Si", 0.0, 0.6667, 0.4943], ["Si", 0.0, 0.1667, 0.4943], ["C", 0.1667, 0.6667, 0.4803], ["C", 0.3333, 0.0, 0.4803], ["C", 0.1667, 0.1667, 0.4803], ["C", 0.3333, 0.5, 0.4803], ["C", 0.5, 0.8333, 0.4803], ["C", 0.5, 0.3333, 0.4803], ["C", 0.6667, 0.6667, 0.4803], ["C", 0.8333, 0.0, 0.4803], ["C", 0.6667, 0.1667, 0.4803], ["C", 0.8333, 0.5, 0.4803], ["C", 0.0, 0.8333, 0.4803], ["C", 0.0, 0.3333, 0.4803], ["Si", 0.1667, 0.6667, 0.4386], ["Si", 0.3333, 0.0, 0.4386], ["Si", 0.1667, 0.1667, 0.4386], ["Si", 0.3333, 0.5, 0.4386], ["Si", 0.5, 0.8333, 0.4386], ["Si", 0.5, 0.3333, 0.4386], ["Si", 0.6667, 0.6667, 0.4386], ["Si", 0.8333, 0.0, 0.4386], ["Si", 0.6667, 0.1667, 0.4386], ["Si", 0.8333, 0.5, 0.4386], ["Si", 0.0, 0.8333, 0.4386], ["Si", 0.0, 0.3333, 0.4386], ["C", 1.0, 0.5, 0.4248], ["C", 0.1667, 0.8333, 0.4248], ["C", 0.0, 0.0, 0.4248], ["C", 0.1667, 0.3333, 0.4248], ["C", 0.3333, 0.6667, 0.4248], ["C", 0.3333, 0.1667, 0.4248], ["C", 0.5, 0.5, 0.4248], ["C", 0.6667, 0.8333, 0.4248], ["C", 0.5, 1.0, 0.4248], ["C", 0.6667, 0.3333, 0.4248], ["C", 0.8333, 0.6667, 0.4248], ["C", 0.8333, 0.1667, 0.4248], ["Si", 1.0, 0.5, 0.383], ["Si", 0.1667, 0.8333, 0.383], ["Si", 0.0, 0.0, 0.383], ["Si", 0.1667, 0.3333, 0.383], ["Si", 0.3333, 0.6667, 0.383], ["Si", 0.3333, 0.1667, 0.383], ["Si", 0.5, 0.5, 0.383], ["Si", 0.6667, 0.8333, 0.383], ["Si", 0.5, 1.0, 0.383], ["Si", 0.6667, 0.3333, 0.383], ["Si", 0.8333, 0.6667, 0.383], ["Si", 0.8333, 0.1667, 0.383], ["C", 0.1667, 0.6667, 0.3691], ["C", 0.3333, 0.0, 0.3691], ["C", 0.1667, 0.1667, 0.3691], ["C", 0.3333, 0.5, 0.3691], ["C", 0.5, 0.8333, 0.3691], ["C", 0.5, 0.3333, 0.3691], ["C", 0.6667, 0.6667, 0.3691], ["C", 0.8333, 0.0, 0.3691], ["C", 0.6667, 0.1667, 0.3691], ["C", 0.8333, 0.5, 0.3691], ["C", 0.0, 0.8333, 0.3691], ["C", 0.0, 0.3333, 0.3691], ["H", 0.1667, 0.6667, 0.3454], ["H", 0.3333, 0.0, 0.3454], ["H", 0.1667, 0.1667, 0.3454], ["H", 0.3333, 0.5, 0.3454], ["H", 0.5, 0.8333, 0.3454], ["H", 0.5, 0.3333, 0.3454], ["H", 0.6667, 0.6667, 0.3454], ["H", 0.8333, 0.0, 0.3454], ["H", 0.6667, 0.1667, 0.3454], ["H", 0.8333, 0.5, 0.3454], ["H", 0.0, 0.8333, 0.3454], ["H", 0.0, 0.3333, 0.3454], ["Si", 0.0026, 0.5001, 0.9977], ["Si", 0.1656, 0.8373, 0.0003], ["Si", 0.9966, 0.0011, 0.9998], ["Si", 0.163, 0.3311, 0.9997], ["Si", 0.3322, 0.6669, 0.008], ["Si", 0.3321, 0.1619, 0.9994], ["Si", 0.4991, 0.5011, 0.9986], ["Si", 0.6651, 0.8324, 0.9992], ["Si", 0.4972, 0.0012, 0.9997], ["Si", 0.6674, 0.3331, 0.9996], ["Si", 0.8343, 0.6643, 0.0001], ["Si", 0.8326, 0.1653, 0.0004], ["C", 0.1654, 0.668, 0.0138], ["C", 0.3331, 0.9995, 0.0147], ["C", 0.1665, 0.1657, 0.0137], ["C", 0.3326, 0.4995, 0.0138], ["C", 0.4998, 0.8345, 0.0136], ["C", 0.4987, 0.3336, 0.0125], ["C", 0.6658, 0.6657, 0.0131], ["C", 0.8301, 0.9981, 0.0143], ["C", 0.6652, 0.1658, 0.0137], ["C", 0.8353, 0.499, 0.0133], ["C", 0.9979, 0.8336, 0.0138], ["C", 0.9989, 0.3338, 0.0137], ["Si", 0.1657, 0.6667, 0.0563], ["Si", 0.3333, 0.0005, 0.0558], ["Si", 0.1662, 0.1659, 0.0552], ["Si", 0.3333, 0.4992, 0.0562], ["Si", 0.5008, 0.8343, 0.0563], ["Si", 0.4999, 0.3335, 0.0548], ["Si", 0.6669, 0.6664, 0.0551], ["Si", 0.8331, 0.9994, 0.0555], ["Si", 0.6663, 0.1669, 0.0553], ["Si", 0.8337, 0.4992, 0.0551], ["Si", 0.9995, 0.834, 0.0554], ["Si", 0.9991, 0.3331, 0.0552], ["C", 0.1667, 0.5, 0.0694], ["C", 0.3333, 0.8333, 0.0694], ["C", 0.1667, 1.0, 0.0694], ["C", 0.3333, 0.3333, 0.0694], ["C", 0.5, 0.6667, 0.0694], ["C", 0.5, 0.1667, 0.0694], ["C", 0.6667, 0.5, 0.0694], ["C", 0.8333, 0.8333, 0.0694], ["C", 0.6667, 1.0, 0.0694], ["C", 0.8333, 0.3333, 0.0694], ["C", 0.0, 0.6667, 0.0694], ["C", 0.0, 0.1667, 0.0694], ["Si", 0.1667, 0.5, 0.1113], ["Si", 0.3333, 0.8333, 0.1113], ["Si", 0.1667, 1.0, 0.1113], ["Si", 0.3333, 0.3333, 0.1113], ["Si", 0.5, 0.6667, 0.1113], ["Si", 0.5, 0.1667, 0.1113], ["Si", 0.6667, 0.5, 0.1113], ["Si", 0.8333, 0.8333, 0.1113], ["Si", 0.6667, 1.0, 0.1113], ["Si", 0.8333, 0.3333, 0.1113], ["Si", 0.0, 0.6667, 0.1113], ["Si", 0.0, 0.1667, 0.1113], ["C", 0.1667, 0.6667, 0.1252], ["C", 0.3333, 0.0, 0.1252], ["C", 0.1667, 0.1667, 0.1252], ["C", 0.3333, 0.5, 0.1252], ["C", 0.5, 0.8333, 0.1252], ["C", 0.5, 0.3333, 0.1252], ["C", 0.6667, 0.6667, 0.1252], ["C", 0.8333, 0.0, 0.1252], ["C", 0.6667, 0.1667, 0.1252], ["C", 0.8333, 0.5, 0.1252], ["C", 0.0, 0.8333, 0.1252], ["C", 0.0, 0.3333, 0.1252], ["Si", 0.1667, 0.6667, 0.1669], ["Si", 0.3333, 0.0, 0.1669], ["Si", 0.1667, 0.1667, 0.1669], ["Si", 0.3333, 0.5, 0.1669], ["Si", 0.5, 0.8333, 0.1669], ["Si", 0.5, 0.3333, 0.1669], ["Si", 0.6667, 0.6667, 0.1669], ["Si", 0.8333, 0.0, 0.1669], ["Si", 0.6667, 0.1667, 0.1669], ["Si", 0.8333, 0.5, 0.1669], ["Si", 0.0, 0.8333, 0.1669], ["Si", 0.0, 0.3333, 0.1669], ["C", 1.0, 0.5, 0.1807], ["C", 0.1667, 0.8333, 0.1807], ["C", 0.0, 0.0, 0.1807], ["C", 0.1667, 0.3333, 0.1807], ["C", 0.3333, 0.6667, 0.1807], ["C", 0.3333, 0.1667, 0.1807], ["C", 0.5, 0.5, 0.1807], ["C", 0.6667, 0.8333, 0.1807], ["C", 0.5, 1.0, 0.1807], ["C", 0.6667, 0.3333, 0.1807], ["C", 0.8333, 0.6667, 0.1807], ["C", 0.8333, 0.1667, 0.1807], ["Si", 1.0, 0.5, 0.2225], ["Si", 0.1667, 0.8333, 0.2225], ["Si", 0.0, 0.0, 0.2225], ["Si", 0.1667, 0.3333, 0.2225], ["Si", 0.3333, 0.6667, 0.2225], ["Si", 0.3333, 0.1667, 0.2225], ["Si", 0.5, 0.5, 0.2225], ["Si", 0.6667, 0.8333, 0.2225], ["Si", 0.5, 1.0, 0.2225], ["Si", 0.6667, 0.3333, 0.2225], ["Si", 0.8333, 0.6667, 0.2225], ["Si", 0.8333, 0.1667, 0.2225], ["C", 0.1667, 0.6667, 0.2365], ["C", 0.3333, 0.0, 0.2365], ["C", 0.1667, 0.1667, 0.2365], ["C", 0.3333, 0.5, 0.2365], ["C", 0.5, 0.8333, 0.2365], ["C", 0.5, 0.3333, 0.2365], ["C", 0.6667, 0.6667, 0.2365], ["C", 0.8333, 0.0, 0.2365], ["C", 0.6667, 0.1667, 0.2365], ["C", 0.8333, 0.5, 0.2365], ["C", 0.0, 0.8333, 0.2365], ["C", 0.0, 0.3333, 0.2365], ["H", 0.1667, 0.6667, 0.2601], ["H", 0.3333, 0.0, 0.2601], ["H", 0.1667, 0.1667, 0.2601], ["H", 0.3333, 0.5, 0.2601], ["H", 0.5, 0.8333, 0.2601], ["H", 0.5, 0.3333, 0.2601], ["H", 0.6667, 0.6667, 0.2601], ["H", 0.8333, 0.0, 0.2601], ["H", 0.6667, 0.1667, 0.2601], ["H", 0.8333, 0.5, 0.2601], ["H", 0.0, 0.8333, 0.2601], ["H", 0.0, 0.3333, 0.2601], ["O", 0.8409, 0.6772, 0.6414], ["Zn", 0.5195, 0.6687, 0.6654], ["O", 0.6864, 0.0461, 0.916], ["O", 0.0091, 0.0715, 0.801], ["O", 0.8297, 0.1592, 0.9646], ["O", 0.0484, 0.452, 0.8686], ["Ti", 0.1644, 0.4954, 0.6679], ["O", 0.6762, 0.6171, 0.9145], ["O", 0.8358, 0.9155, 0.9097], ["O", 0.988, 0.0072, 0.9636], ["Ti", 0.1256, 0.3583, 0.8943], ["O", 0.4303, 0.365, 0.9034], ["Zn", 0.4967, 0.8851, 0.7798], ["O", 0.1543, 0.3903, 0.7977], ["O", 0.1766, 0.5272, 0.7453], ["Ti", 0.9217, 0.8885, 0.7788], ["Ti", 0.6741, 0.4991, 0.7044], ["O", 0.5031, 0.9954, 0.6427], ["Ti", 0.292, 0.9574, 0.9344], ["Zn", 0.3636, 0.8403, 0.6716], ["Zn", 0.1776, 0.193, 0.775], ["O", 0.0285, 0.1948, 0.7382], ["O", 0.523, 0.7198, 0.9033], ["O", 0.3291, 0.6589, 0.6422], ["O", 0.3191, 0.845, 0.7554], ["O", 0.0164, 0.5049, 0.6421], ["O", 0.1818, 0.1693, 0.6873], ["O", 0.8211, 0.2552, 0.767], ["O", 0.9091, 0.7361, 0.7954], ["Zn", 0.2937, 0.0007, 0.7659], ["O", 0.9363, 0.2823, 0.9112], ["O", 0.1668, 0.8444, 0.9648], ["O", 0.3287, 0.1758, 0.6413], ["O", 0.5605, 0.0783, 0.8018], ["Zn", 0.6843, 0.0086, 0.6679], ["O", 0.369, 0.1776, 0.787], ["Zn", 0.8649, 0.3828, 0.885], ["Ti", 0.6134, 0.7214, 0.8213], ["Ti", 0.3474, 0.3355, 0.6673], ["O", 0.4934, 0.344, 0.6903], ["O", 0.3243, 0.1389, 0.9632], ["O", 0.5307, 0.8258, 0.6918], ["Ti", 0.0109, 0.1683, 0.7], ["O", 0.4902, 0.9982, 0.9637], ["Zn", 0.6372, 0.1754, 0.9379], ["O", 0.3248, 0.1358, 0.8615], ["O", 0.6738, 0.6678, 0.6949], ["O", 0.3318, 0.3722, 0.7586], ["Zn", 0.7394, 0.498, 0.9369], ["Zn", 0.7172, 0.1447, 0.7328], ["O", 0.6796, 0.1693, 0.694], ["Ti", 0.871, 0.021, 0.8311], ["Zn", 0.6671, 0.4801, 0.8327], ["Zn", 0.3348, 0.496, 0.729], ["O", 0.0186, 0.3445, 0.6885], ["O", 0.2711, 0.5025, 0.9162], ["Ti", 0.8668, 0.1016, 0.9283], ["Ti", 0.696, 0.7716, 0.886], ["O", 0.0874, 0.1715, 0.911], ["O", 0.7564, 0.878, 0.8009], ["Ti", 0.1796, 0.6858, 0.7336], ["Zn", 0.8251, 0.329, 0.6677], ["O", 0.0058, 0.6606, 0.7426], ["Ti", 0.4759, 0.5347, 0.9223], ["Zn", 0.8415, 0.5631, 0.7715], ["Zn", 0.0303, 0.3453, 0.7638], ["Zn", 0.1864, 0.1814, 0.9468], ["Zn", 0.5186, 0.1674, 0.6707], ["O", 0.1067, 0.9773, 0.7573], ["O", 0.844, 0.9987, 0.6936], ["O", 0.4885, 0.5065, 0.9623], ["Zn", 0.0736, 0.3607, 0.8344], ["O", 0.0235, 0.5179, 0.9623], ["O", 0.1834, 0.3529, 0.6414], ["O", 0.8568, 0.1914, 0.8295], ["O", 0.1685, 0.333, 0.9647], ["Zn", 0.5082, 0.3811, 0.7712], ["O", 0.6565, 0.8309, 0.9632], ["Ti", 0.5028, 0.2555, 0.8868], ["O", 0.6723, 0.4678, 0.7444], ["O", 0.3302, 0.0048, 0.6867], ["Zn", 0.1862, 0.6073, 0.938], ["O", 0.815, 0.8225, 0.7439], ["O", 0.6704, 0.6386, 0.8543], ["O", 0.639, 0.9547, 0.748], ["O", 0.188, 0.6641, 0.6913], ["O", 0.8324, 0.1705, 0.6422], ["O", 0.498, 0.6666, 0.7453], ["O", 0.6926, 0.8811, 0.8524], ["O", 0.6602, 0.3192, 0.6424], ["Zn", 0.526, 0.8653, 0.9328], ["O", 0.4835, 0.4892, 0.6412], ["Ti", 0.1474, 0.0917, 0.8786], ["Zn", 0.9854, 0.6594, 0.6657], ["O", 0.6715, 0.3336, 0.9636], ["O", 0.5543, 0.5349, 0.8037], ["O", 0.1694, 0.2818, 0.8622], ["O", 0.0185, 0.9976, 0.6413], ["O", 0.766, 0.4191, 0.8037], ["Zn", 0.8302, 0.8193, 0.946], ["Ti", 0.1764, 0.9954, 0.6681], ["Ti", 0.638, 0.8098, 0.7257], ["O", 0.4593, 0.1088, 0.912], ["O", 0.7049, 0.3675, 0.9031], ["O", 0.1692, 0.8403, 0.6414], ["O", 0.8369, 0.6621, 0.964], ["O", 0.4539, 0.7243, 0.8073], ["O", 0.0207, 0.846, 0.6878], ["Ti", 0.7405, 0.2343, 0.8035], ["O", 0.3165, 0.7993, 0.925], ["O", 0.8311, 0.5016, 0.6903], ["Zn", 0.3551, 0.5278, 0.789], ["O", 0.9846, 0.9863, 0.8569], ["Zn", 0.9875, 0.8266, 0.728], ["Zn", 0.4321, 0.1505, 0.8248], ["Zn", 0.8416, 0.8391, 0.6652], ["O", 0.3217, 0.4823, 0.6874], ["O", 0.6746, 0.834, 0.6415], ["O", 0.1713, 0.9776, 0.9086], ["O", 0.5975, 0.2872, 0.8494]]}, "definitions": "The barrier for holes is the channel's valence edge less the insulator's, and that for electrons is the insulator's conduction edge less the channel's. By our own rule, the glass's valence edge passes over one filled level for every 20 anions, which in oxides usually puts it 0.2 to 0.7 eV under the highest, and with nitrogen can put it further. Its conduction edge passes over up to as many empty levels that are spread over fewer than ten atoms.", "run_times": ["r²SCAN and HSE06 on the channel's crystal (8 atoms): 8 s on 16 vCPUs (Intel Xeon).", "melt, quench and vibrations of the glass with PET-MAD, 6 runs (120 atoms): 2,623 to 2,769 s each on 4 vCPUs (AMD EPYC).", "r²SCAN relaxation of the glass in the DFT code, 6 runs (120 atoms): 228 to 1,535 s each on 16 vCPUs (AMD EPYC, Intel Xeon).", "levels of the glass in the DFT code, once with HSE06 and twice with dielectric-dependent PBE0, 6 runs (120 atoms): 412 to 1,030 s each on 16 vCPUs (AMD EPYC, Intel Xeon).", "melt and quench of the insulator on the channel with PET-MAD, 10 runs (288 atoms): 1,038 to 1,662 s each on 16 vCPUs (AMD EPYC).", "r²SCAN relaxation of the stack in the DFT code, 10 runs (384 atoms): 211 to 889 s each on 16 vCPUs (AMD EPYC, Intel Xeon)."]}